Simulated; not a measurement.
{"formula": "Mg2NiTa2O8", "space_group": "C2/c", "property": "orbital make-up of the electronic states", "method": {"name": "r²SCAN+U (U = 2.4 eV on Ni), with Löwdin's projections of the states", "program": "our DFT code", "known_error": "In our tests on eleven compounds of Cr to Ni, VASP's U, which acts on other orbitals than our DFT code's, gave the d states 1 to 9 points more of the valence edge, in one made the lowest empty state another band's, and moved the d states' centre up by up to 0.4 eV and the anion's p down by up to 0.6 in the five where those were compared, while another choice of orbitals often changes a share by 10 to 60% of itself."}, "notes": ["Our DFT code projects the states on free atoms' orbitals, made orthogonal by Löwdin's method, and our own script averages over energy, so counts and shares are approximate.", "A shell's centre is the mean energy of the middle 80% of its filled states, over all its element's atoms, and its marks are the means around their 10% and 90% points. Its count includes its share of the bonds, so a formally empty shell has one too.", "What a shell has below the lowest energy that is counted, as in the 2s bands of N, O and F, is left out, so its count can be short.", "Energies are from the valence-band top, and states are counted down to −12 eV. A shell may have gaps between its marks, so its centre is a mean and needn't be a level. Weight in a distant band can pull a mark far out, and the centre too.", "The U lowers the filled states of the shell that it acts on and raises the empty ones, so these figures depend on its size.", "The shares of the highest filled and the lowest empty state are means over any states that are degenerate with them. Those within 0.3 eV can differ, since a flatter band nearby can outweigh that state.", "The rest of the states lies in shells that aren't named, such as most elements' outer s, or in no orbital, as between the atoms. Most metals' empty p shells aren't projected on, so their neighbours' counts and shares take in part of that weight.", "These states are calculated without spin–orbit coupling, which would split Ta 5d.", "The remaining notes are on the crystal's structure and ground state.", "In our tests on oxides of divalent Mn or Ni, the gap in r²SCAN with a U was mostly too narrow, by up to 1.8 eV.", "r²SCAN+U can choose the wrong magnetic order, or give one to a crystal that really has none."], "caution": "The crystal's structure or ground state is in some doubt; see the notes after the results.", "values": {"filled_shells": {"Ni 3d": {"electrons_per_atom": 8.2, "centre_eV": -2.24, "lower_mark_eV": -4.9, "upper_mark_eV": -0.6}, "Ta 5d": {"electrons_per_atom": 2.3, "centre_eV": -3.88, "lower_mark_eV": -5.2, "upper_mark_eV": -1.6}, "O 2p": {"electrons_per_atom": 5.1, "centre_eV": -2.6, "lower_mark_eV": -4.9, "upper_mark_eV": -0.8}}, "shares_within_0.3_eV_of_the_valence_band_top_percent": {"O 2p": 71, "Ni 3d": 22, "Ta 5d": 4, "the rest": 2}, "shares_within_0.3_eV_of_the_conduction_band_bottom_percent": {"Ni 3d": 55, "Ta 5d": 35, "O 2p": 7, "the rest": 4}, "shares_of_the_highest_filled_state_percent": {"O 2p": 73, "Ni 3d": 21, "Ta 5d": 4, "the rest": 2}, "shares_of_the_lowest_empty_state_percent": {"Ni 3d": 56, "Ta 5d": 38, "O 2p": 3, "the rest": 3}, "other_spins_edge_below_the_valence_band_top_eV": 0.38, "other_spins_edge_above_the_conduction_band_bottom_eV": 0.61, "top_and_bottom_have_opposite_spins": true}, "structure": {"cell": {"a": 18.773, "b": 5.912, "c": 5.131, "beta": 89.84}, "sites": [["Mg", "8f", 0.228, 0.1425, 0.2459], ["Ni", "4e", 0, 0.1424, 0.25], ["Ta", "8f", 0.1144, 0.3335, 0.7451], ["O", "8f", 0.0582, 0.1216, 0.5859], ["O", "8f", 0.0694, 0.3875, 0.0832], ["O", "8f", 0.1858, 0.3974, 0.4563], ["O", "8f", 0.1906, 0.1453, 0.8827]], "relaxed_in": "r²SCAN+U (U = 2.4 eV on Ni)", "starting_structure": "a calculated one from the Materials Project"}, "ground_state": {"method": "r²SCAN+U", "program": "our DFT code", "energy_above_hull_meV_per_atom": 28, "magnetic_order": "ferromagnetic", "kind_of_order_is_decided_in_this_method": false}, "notes_on_the_results": {"notes": ["The remaining notes are on the crystal's structure and ground state.", "The magnetic order is undecided, since the lowest states are too close to rank with confidence."]}, "run_times": {"this_property": ["Our DFT code, r²SCAN+U single point with density of states (26 atoms, 5×5×5 k-mesh, 1,100-point k-mesh for the density of states, spin-polarised): 8.8 min on 16 vCPUs (AMD EPYC)."]}}